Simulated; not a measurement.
{"material": "amorphous SiO₂/largely crystalline HfO₂ with an oxide layer of 75% Sr and 25% Ge", "family": "dipole layers between amorphous silica and largely crystalline hafnia", "design": {"dopant": "Ge", "codopant": "Sr", "share": 75}, "added_cations_1e14_per_cm2": {"Ge": 1.81, "Sr": 5.44}, "method": "Learned potentials made this structure. NEP89 quenched the two films, and PET-MAD relaxed them, and then, with every mass set to 25 u, melted the middle of the stack at 5000 K, held it at 3200 K for 4.5 ps, cooled it to 1400 K in 9 ps and then to 100 K, and relaxed it. r²SCAN at 500 eV (PAW, Γ point, dipole correction) then relaxed it for up to 12 steps, towards 0.12 eV/Å. Atoms tagged 0 stayed where the potentials put them, and those tagged 2 moved as one body. The undoped stacks' and crystalline oxides' values were calculated beforehand in the DFT code, with the same PAW files. A threshold shift is the vacuum step of a blank, which is the same stack with a layer of HfO₂, less this stack's.", "check_against_measurements": "This method missed its check: for six elements, differences between mean shifts were 0.32 V off, where 0.25 was allowed and predicting no change gives 0.44. That supports a large change's direction, and not its size. The other quantities are unchecked. No measured shift was compared for Ge. Measured with Sr alone, in other stacks: the most negative of five caps of unknown dose (Kirsch et al., Applied Physics Letters, 2008), whose shifts were 0.25 to 0.6 V in size (Sivasubramani et al., VLSI Symposium 2007).", "limits": "There is no silicon channel, gate metal or fixed charge, and the layer was put at the interface by hand. The potentials have no explicit long-range electrostatics. PET-MAD's energies favour large dipoles more than r²SCAN's do, so it probably exaggerates differences between layers. The slab's free faces can set its gap. The melt's height is fixed by an assumed volume for each oxide, which the added thickness mostly repeats.", "note": "This is one small glass. Its step scatters from glass to glass by 0.6 to 1.2 V, depending on the layer, so only the mean of many is a prediction. A state's shares are as the DFT code divides it among the atoms, and another division would give other shares.", "zero_of_the_shifts": "The blank only adds HfO₂ to HfO₂, which should shift nothing, yet its vacuum step lies 0.26 ± 0.05 V from that of the stack with no layer, for an unknown cause. So the zero of these shifts is unsure by about that much, and those from the blank were mostly more negative than the measured ones.", "threshold_shift_of_all_cells_V": {"mean": -0.923, "standard_error": 0.083, "cells": 128, "mean_from_the_stack_with_no_layer": -0.659}, "r2SCAN": {"vacuum_step_hafnia_less_silica_eV": -0.876, "slab_gap_eV": 3.845, "highest_filled_state_shares": {"Si": 0.0, "O": 0.95, "Hf": 0.02, "Ge": 0.0, "Sr": 0.03}, "lowest_empty_state_shares": {"Si": 0.0, "O": 0.46, "Hf": 0.5, "Ge": 0.02, "Sr": 0.01}, "threshold_shift_V": -1.145, "largest_force_left_eV_per_angstrom": 0.076, "dopants": {"Ge": {"effective_coordination_number": 3.72, "oxygen_bond_angstrom": 1.749, "share_of_its_oxygens_on_Si": 0.0, "share_of_its_oxygens_on_Hf": 0.57}, "Sr": {"effective_coordination_number": 4.64, "oxygen_bond_angstrom": 2.484, "share_of_its_oxygens_on_Si": 0.46, "share_of_its_oxygens_on_Hf": 0.46}}, "Si_O_Si_bridges": 45, "oxygens_on_one_Si": 6, "O_O_bonds": 0}, "structure_from_the_learned_potentials": {"cell_angstrom": [10.5, 10.5, 29.0], "elements": "Si O O Si O O Si O O O O O O O O O O O Si Si O Si O O O O Si Si O O Si O O Si Si O Si O Si Si O O O O Si Si O O O O O O O Si Si O O O Si Si Si O O Si O O O Si O O O Si O Hf Hf O Hf O O O Hf O O Hf O O O O O O Hf Hf Hf O O O O Hf O Hf Hf O O Hf Hf O O Hf O Hf Hf O Hf O Hf O Hf O O O O O Hf O O Hf O O O Hf O O O O O O O O O O O Hf O Hf Ge O Sr O Sr Sr Sr Sr Sr O O O O O Ge O O O", "tags": "110110010111001001101111011001000100010100000111100100100011011010001010111222122112212221121211222211121221122221121111221122121121211221221112111111111111111111", "positions_angstrom": [[2.861, 9.468, 10.91], [3.517, 6.856, 9.591], [6.627, 9.704, 5.355], [9.725, 1.81, 12.115], [7.471, 6.442, 12.239], [6.718, 4.893, 7.549], [4.509, 2.993, 8.262], [5.876, 2.928, 9.148], [7.6, 8.615, 7.646], [0.712, 1.459, 12.702], [5.152, 5.912, 11.321], [7.165, 9.944, 10.048], [5.556, 5.339, 5.211], [1.045, 4.351, 5.872], [4.012, 9.809, 9.822], [8.348, 3.036, 8.212], [1.243, 9.675, 5.486], [7.301, 4.77, 10.173], [0.925, 5.897, 11.149], [0.204, 8.68, 6.262], [3.576, 8.232, 11.73], [7.405, 10.412, 11.602], [2.84, 0.11, 12.039], [6.868, 7.344, 9.784], [4.457, 6.346, 7.331], [8.965, 0.363, 11.896], [3.715, 6.698, 11.182], [7.862, 9.688, 6.432], [9.864, 2.401, 6.175], [0.935, 4.507, 10.34], [4.021, 10.445, 8.371], [7.293, 3.114, 5.764], [2.915, 6.08, 5.238], [0.781, 3.012, 9.858], [3.371, 5.82, 8.394], [4.822, 3.277, 6.682], [7.117, 3.914, 8.792], [9.905, 2.471, 10.618], [1.555, 5.878, 6.128], [6.732, 6.154, 10.849], [3.652, 4.265, 8.811], [3.831, 10.454, 5.251], [1.917, 5.953, 7.709], [3.85, 1.557, 8.461], [6.113, 4.17, 6.21], [2.221, 1.655, 12.052], [9.255, 8.548, 9.828], [8.292, 7.428, 14.5], [3.315, 7.048, 16.061], [1.891, 1.73, 6.104], [5.171, 9.845, 7.39], [1.38, 9.363, 10.266], [8.015, 0.734, 6.92], [0.844, 2.901, 6.608], [7.154, 7.61, 13.387], [9.223, 9.119, 5.754], [2.683, 10.059, 7.536], [0.941, 3.118, 8.222], [0.321, 8.422, 9.43], [7.731, 8.629, 9.279], [2.395, 0.167, 6.049], [2.481, 5.895, 11.784], [7.31, 9.085, 12.607], [8.362, 2.306, 6.741], [0.771, 6.962, 9.896], [4.749, 7.971, 5.332], [0.517, 7.113, 5.87], [4.431, 6.442, 5.717], [10.368, 6.098, 12.266], [0.293, 8.938, 7.869], [8.912, 2.576, 13.283], [5.069, 9.499, 5.791], [4.98, 2.45, 18.085], [6.24, 2.25, 19.638], [9.146, 0.4, 17.839], [3.683, 9.157, 21.969], [4.8, 7.409, 22.258], [6.165, 0.406, 23.73], [2.282, 7.453, 19.881], [3.681, 5.662, 21.97], [4.798, 0.408, 22.255], [10.162, 5.694, 18.173], [6.157, 1.052, 15.133], [7.464, 9.151, 23.359], [3.683, 2.16, 21.968], [10.27, 7.367, 20.114], [8.933, 5.655, 21.97], [6.209, 2.152, 21.772], [8.608, 0.402, 23.781], [8.353, 3.583, 16.398], [8.96, 7.496, 18.561], [2.215, 9.156, 23.363], [1.049, 5.631, 19.643], [3.359, 3.909, 23.782], [2.412, 8.852, 17.748], [8.933, 0.647, 15.924], [8.608, 3.9, 23.78], [4.798, 3.91, 22.256], [8.612, 7.403, 23.787], [7.46, 2.151, 23.356], [3.713, 7.404, 18.449], [10.295, 9.104, 18.071], [6.643, 3.886, 14.304], [2.212, 2.158, 23.358], [9.015, 3.978, 18.193], [0.916, 3.908, 23.732], [8.934, 9.151, 21.969], [1.193, 9.26, 19.532], [10.283, 3.95, 20.125], [10.052, 7.403, 22.261], [10.048, 3.903, 22.256], [0.963, 9.146, 21.778], [7.463, 5.652, 23.359], [7.575, 7.4, 20.033], [6.286, 9.049, 19.625], [3.364, 7.41, 23.789], [0.986, 2.043, 19.685], [7.531, 3.956, 19.576], [5.448, 0.38, 20.055], [2.198, 0.507, 19.374], [6.211, 9.149, 21.774], [6.171, 7.403, 23.732], [3.859, 4.04, 18.334], [5.009, 5.736, 18.149], [6.166, 3.906, 23.73], [2.212, 5.658, 23.362], [5.029, 4.019, 20.128], [0.959, 2.152, 21.774], [10.273, 2.23, 18.081], [7.638, 2.302, 14.978], [6.21, 5.653, 21.774], [2.371, 5.725, 18.015], [0.96, 5.652, 21.776], [2.243, 3.674, 19.445], [10.215, 0.358, 20.096], [3.358, 0.409, 23.78], [8.932, 2.15, 21.966], [5.149, 8.758, 18.018], [0.921, 7.402, 23.737], [0.917, 0.408, 23.731], [7.831, 9.297, 18.343], [6.457, 5.711, 19.621], [5.012, 7.382, 20.139], [10.048, 0.402, 22.256], [2.324, 8.633, 15.944], [7.683, 1.529, 18.552], [4.693, 0.386, 16.962], [0.939, 5.13, 15.425], [9.464, 5.226, 14.163], [4.912, 9.979, 13.558], [5.436, 3.237, 12.328], [5.991, 5.739, 15.743], [9.667, 9.491, 14.217], [3.276, 2.549, 12.775], [0.809, 8.34, 15.29], [7.676, 5.987, 17.916], [3.336, 9.857, 15.313], [3.653, 4.271, 16.284], [2.38, 5.484, 16.154], [5.684, 7.537, 13.984], [1.947, 2.056, 10.471], [6.331, 0.982, 12.045]]}, "structure_after_r2SCAN": {"cell_angstrom": [10.5, 10.5, 29.0], "elements": "Si O O Si O O Si O O O O O O O O O O O Si Si O Si O O O O Si Si O O Si O O Si Si O Si O Si Si O O O O Si Si O O O O O O O Si Si O O O Si Si Si O O Si O O O Si O O O Si O Hf Hf O Hf O O O Hf O O Hf O O O O O O Hf Hf Hf O O O O Hf O Hf Hf O O Hf Hf O O Hf O Hf Hf O Hf O Hf O Hf O O O O O Hf O O Hf O O O Hf O O O O O O O O O O O Hf O Hf Ge O Sr O Sr Sr Sr Sr Sr O O O O O Ge O O O", "tags": "110110010111001001101111011001000100010100000111100100100011011010001010111222122112212221121211222211121221122221121111221122121121211221221112111111111111111111", "positions_angstrom": [[2.824, 9.514, 10.908], [3.526, 6.862, 9.584], [6.627, 9.704, 5.355], [9.66, 1.928, 12.058], [7.472, 6.579, 12.186], [6.718, 4.893, 7.549], [4.509, 2.993, 8.262], [5.876, 2.934, 9.147], [7.6, 8.615, 7.646], [0.622, 1.513, 12.674], [5.144, 5.952, 11.312], [7.137, 9.995, 9.969], [5.556, 5.339, 5.211], [1.045, 4.351, 5.872], [3.991, 9.824, 9.825], [8.348, 3.036, 8.212], [1.243, 9.675, 5.486], [7.286, 4.806, 10.158], [0.938, 5.939, 11.112], [0.204, 8.68, 6.262], [3.525, 8.271, 11.718], [7.342, 10.526, 11.502], [2.79, 0.16, 12.024], [6.828, 7.378, 9.753], [4.457, 6.346, 7.331], [8.891, 0.5, 11.782], [3.704, 6.742, 11.181], [7.862, 9.688, 6.432], [9.864, 2.401, 6.175], [0.998, 4.579, 10.259], [4.021, 10.445, 8.371], [7.293, 3.114, 5.764], [2.915, 6.08, 5.238], [0.8, 3.07, 9.85], [3.371, 5.82, 8.394], [4.822, 3.277, 6.682], [7.117, 3.914, 8.792], [9.897, 2.596, 10.58], [1.555, 5.878, 6.128], [6.717, 6.196, 10.83], [3.652, 4.265, 8.811], [3.831, 10.454, 5.251], [1.917, 5.953, 7.709], [3.85, 1.557, 8.461], [6.113, 4.17, 6.21], [2.157, 1.69, 12.086], [9.236, 8.563, 9.83], [8.199, 7.602, 14.455], [3.206, 7.466, 15.811], [1.891, 1.73, 6.104], [5.171, 9.845, 7.39], [1.344, 9.438, 10.254], [8.015, 0.734, 6.92], [0.844, 2.901, 6.608], [7.1, 7.755, 13.303], [9.223, 9.119, 5.754], [2.683, 10.059, 7.536], [0.941, 3.118, 8.222], [0.307, 8.465, 9.434], [7.716, 8.649, 9.27], [2.395, 0.167, 6.049], [2.475, 5.93, 11.786], [7.281, 9.23, 12.542], [8.362, 2.306, 6.741], [0.812, 7.023, 9.877], [4.749, 7.971, 5.332], [0.517, 7.113, 5.87], [4.431, 6.442, 5.717], [10.326, 6.117, 12.169], [0.293, 8.938, 7.869], [8.826, 2.707, 13.189], [5.069, 9.499, 5.791], [4.892, 2.931, 17.833], [6.121, 2.7, 19.401], [9.063, 0.844, 17.681], [3.595, 9.645, 21.718], [4.713, 7.897, 22.006], [6.078, 0.894, 23.479], [2.206, 7.934, 19.619], [3.594, 6.15, 21.718], [4.71, 0.896, 22.004], [10.098, 6.168, 17.926], [5.986, 1.36, 15.047], [7.376, 9.639, 23.107], [3.595, 2.648, 21.716], [10.188, 7.86, 19.863], [8.846, 6.143, 21.718], [6.122, 2.64, 21.52], [8.52, 0.89, 23.529], [8.143, 3.956, 16.25], [8.867, 7.953, 18.324], [2.128, 9.644, 23.111], [0.965, 6.117, 19.392], [3.271, 4.398, 23.53], [2.31, 9.308, 17.475], [8.828, 1.022, 15.76], [8.52, 4.388, 23.528], [4.71, 4.398, 22.004], [8.525, 7.892, 23.535], [7.373, 2.639, 23.105], [3.64, 7.878, 18.182], [10.215, 9.563, 17.827], [6.567, 4.108, 14.06], [2.125, 2.646, 23.106], [8.906, 4.47, 17.992], [0.829, 4.396, 23.48], [8.847, 9.639, 21.718], [1.116, 9.731, 19.269], [10.178, 4.436, 19.871], [9.964, 7.891, 22.01], [9.96, 4.391, 22.005], [0.876, 9.635, 21.527], [7.375, 6.14, 23.107], [7.472, 7.872, 19.779], [6.178, 9.549, 19.358], [3.277, 7.898, 23.537], [0.884, 2.538, 19.427], [7.415, 4.399, 19.353], [5.28, 0.853, 19.829], [2.09, 1.01, 19.002], [6.124, 9.638, 21.523], [6.083, 7.892, 23.48], [3.774, 4.518, 18.128], [4.938, 6.209, 17.912], [6.079, 4.394, 23.478], [2.125, 6.146, 23.11], [4.923, 4.508, 19.888], [0.872, 2.64, 21.522], [10.146, 2.705, 17.855], [7.498, 2.559, 14.873], [6.123, 6.141, 21.522], [2.305, 6.178, 17.784], [0.873, 6.14, 21.524], [2.145, 4.151, 19.23], [10.148, 0.829, 19.842], [3.271, 0.897, 23.529], [8.845, 2.639, 21.714], [5.016, 9.3, 17.769], [0.834, 7.891, 23.485], [0.829, 0.896, 23.48], [7.747, 9.731, 18.103], [6.368, 6.181, 19.394], [4.924, 7.878, 19.874], [9.961, 0.89, 22.005], [2.161, 8.992, 15.687], [7.578, 1.897, 18.432], [4.191, 0.892, 16.818], [0.871, 5.381, 15.284], [9.367, 5.387, 14.077], [4.898, 10.16, 13.542], [5.283, 3.311, 12.235], [5.974, 5.907, 15.578], [9.473, 9.752, 14.152], [3.182, 2.568, 12.87], [0.657, 8.571, 15.086], [7.62, 6.387, 17.716], [3.093, 10.259, 15.031], [3.614, 4.703, 16.068], [2.313, 5.885, 15.92], [5.612, 7.683, 13.844], [1.945, 2.122, 10.501], [6.247, 1.079, 11.923]]}, "run_times": ["melt and quench of 2 cells with the learned potential PET-MAD, 64 runs (162 atoms): 2,434 to 6,188 s each on 4 vCPUs (AMD EPYC, Intel Xeon).", "r²SCAN relaxation, 128 runs (162 atoms): 106 to 1,242 s each on 16 vCPUs (AMD EPYC, Intel Xeon).", "HSE06 single point, 4 runs (162 atoms): 413 to 866 s each on 16 vCPUs (AMD EPYC, Intel Xeon)."]}